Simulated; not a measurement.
{"formula": "Tl3UGe2Se6", "space_group": "C2/m", "property": "orbital make-up of the electronic states", "method": {"name": "r²SCAN+rVV10, with Löwdin's projections of the states", "program": "our DFT code", "known_error": "In our tests on 61 crystals, our DFT code and VASP agreed within 0.05 eV on a centre and 1 point on a share nine times in ten, but another choice of orbitals often changes a share by 10 to 60% of itself, and typically moves a centre by 0.1 eV, or by 0.3 for an early metal's d and 0.7 for a metal's p."}, "notes": ["Our DFT code projects the states on free atoms' orbitals, made orthogonal by Löwdin's method, and our own script averages over energy, so counts and shares are approximate.", "A shell's centre is the mean energy of the middle 80% of its filled states, over all its element's atoms, and its marks are the means around their 10% and 90% points. Its count includes its share of the bonds, so a formally empty shell has one too.", "Energies are from the valence-band top, and states are counted down to −12 eV, or −17 for Tl 6s, Tl 6p, U 6d, Ge 4s, Ge 4p and Se 4p. A shell may have gaps between its marks, so its centre is a mean and needn't be a level. Weight in a distant band can pull a mark far out, and the centre too.", "In reality the 5f states of U are much changed by spin–orbit coupling and by correlation, which are left out, so their figures are only a rough guide.", "The shares of the highest filled and the lowest empty state are means over any states that are degenerate with them. Those within 0.3 eV can differ, since a flatter band nearby can outweigh that state.", "The rest of the states lies in shells that aren't named, such as most elements' outer s, or in no orbital, as between the atoms. Most metals' empty p shells aren't projected on, so their neighbours' counts and shares take in part of that weight.", "The d shell of U is wide enough to take in part of the neighbours' states, so its weight in the filled states can be too high.", "These states are calculated without spin–orbit coupling, which would split Se 4p and Tl 6p.", "The remaining notes are on the crystal's structure and ground state.", "A partly filled 5f shell has several states in r²SCAN, and a calculation can end in one that is up to 0.1 eV per atom above the lowest, with another gap and another ranking of the magnetic orders.", "The ground state's moments on uranium are the spins alone, without the orbital moments that spin–orbit coupling brings. The real moments on uranium, and their order, may be quite different, or they may vanish.", "r²SCAN puts the filled 5f levels of uranium too high and the empty ones too low, so the real gap may be much wider than r²SCAN's.", "r²SCAN+rVV10 can choose the wrong magnetic order, or give one to a crystal that really has none."], "values": {"filled_shells": {"Tl 6s": {"electrons_per_atom": 1.9, "centre_eV": -4.47, "lower_mark_eV": -5.9, "upper_mark_eV": -0.8}, "Tl 6p": {"electrons_per_atom": 1.0, "centre_eV": null, "lower_mark_eV": null, "upper_mark_eV": -1.0}, "U 6d": {"electrons_per_atom": 2.7, "centre_eV": null, "lower_mark_eV": null, "upper_mark_eV": -0.5}, "U 5f": {"electrons_per_atom": 2.8, "centre_eV": -0.77, "lower_mark_eV": -2.0, "upper_mark_eV": -0.3}, "Ge 4s": {"electrons_per_atom": 1.9, "centre_eV": -6.25, "lower_mark_eV": -9.6, "upper_mark_eV": -0.3}, "Ge 4p": {"electrons_per_atom": 1.8, "centre_eV": null, "lower_mark_eV": null, "upper_mark_eV": -1.7}, "Se 4p": {"electrons_per_atom": 4.3, "centre_eV": -2.19, "lower_mark_eV": -5.0, "upper_mark_eV": -0.7}}, "shares_within_0.3_eV_of_the_valence_band_top_percent": {"Se 4p": 45, "U 5f": 19, "Ge 4s": 16, "U 6d": 7, "Tl 6s": 6, "Tl 6p": 3, "Ge 4p": 1, "the rest": 2}, "shares_within_0.3_eV_of_the_conduction_band_bottom_percent": {"U 5f": 64, "Se 4p": 23, "Tl 6p": 6, "Ge 4p": 2, "Tl 6s": 1, "Ge 4s": 1, "the rest": 3}, "shares_of_the_highest_filled_state_percent": {"Se 4p": 53, "Ge 4s": 21, "U 5f": 12, "U 6d": 6, "Tl 6s": 4, "Tl 6p": 1, "the rest": 1}, "shares_of_the_lowest_empty_state_percent": {"U 5f": 67, "Se 4p": 18, "Tl 6p": 7, "Ge 4p": 4, "the rest": 4}}, "structure": {"cell": {"a": 7.117, "b": 12.301, "c": 7.85, "beta": 107.43}, "sites": [["Tl", "2a", 0, 0, 0], ["Tl", "4g", 0, 0.3309, 0], ["U", "2d", 0, 0.5, 0.5], ["Ge", "4h", 0, 0.1675, 0.5], ["Se", "4i", 0.2429, 0, 0.7033], ["Se", "8j", 0.2284, 0.3367, 0.6981]], "relaxed_in": "r²SCAN+rVV10", "starting_structure": "a calculated one from the Alexandria database"}, "ground_state": {"method": "r²SCAN+rVV10", "program": "our DFT code", "energy_above_hull_meV_per_atom": 29, "magnetic_order": "antiferromagnetic"}, "notes_on_the_results": {"notes": ["Part of Tl 6p lies far down, among the s bands, which pull its lower mark down to −12.5 eV, and can pull its centre too, which comes out at −4.19 eV, so neither is given as a value.", "Part of U 6d lies far down, among the s bands, which pull its lower mark down to −12.6 eV, and can pull its centre too, which comes out at −4.04 eV, so neither is given as a value.", "Part of Ge 4p lies far down, among the s bands, which pull its lower mark down to −11.4 eV, and can pull its centre too, which comes out at −3.79 eV, so neither is given as a value."]}, "run_times": {"this_property": ["Our DFT code, r²SCAN+rVV10 single point with density of states (24 atoms, 48 k-points, 324-point k-mesh for the density of states, spin-polarised): 6.1 min on 16 vCPUs (Intel Xeon)."]}}